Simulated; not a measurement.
{"formula": "AcBN2", "space_group": "P-1", "property": "electric field gradients and quadrupole couplings", "method": {"name": "r²SCAN", "program": "dft", "known_error": "In our tests on 74 crystals, 83 quadrupole couplings of various elements lay typically 10% from the measured ones, and within 25% four times in five, though small ones can be far off."}, "notes": ["The gradients are for atoms at rest. Vzz is the tensor's principal value of largest size. A coupling is the size of eQVzz/h, for the isotope's tabulated quadrupole moment Q (Stone, IAEA, INDC(NDS)-0833, 2021). A site's number counts its element's sites in the structure's order.", "The values leave out spin–orbit coupling.", "The remaining notes are on the crystal's structure and ground state.", "The gap in r²SCAN is typically 20 to 30% too narrow, by our tests."], "caution": "Some of these results are doubtful; see the notes after them.", "structure": {"cell": {"a": 6.71, "b": 7.273, "c": 8.047, "alpha": 105.64, "beta": 90.31, "gamma": 116.4}, "sites": [["Ac", "2i", 0.0493, 0.2901, 0.0632], ["Ac", "2i", 0.0458, 0.288, 0.5804], ["Ac", "2i", 0.4459, 0.1469, 0.2923], ["B", "2i", 0.2342, 0.076, 0.7714], ["B", "2i", 0.3985, 0.7127, 0.3273], ["B", "2i", 0.4017, 0.7246, 0.0208], ["N", "2i", 0.0105, 0.0192, 0.2534], ["N", "2i", 0.2681, 0.5669, 0.4226], ["N", "2i", 0.2712, 0.5937, 0.8515], ["N", "2i", 0.2739, 0.7122, 0.1726], ["N", "2i", 0.3537, 0.1292, 0.9468], ["N", "2i", 0.358, 0.1312, 0.6243]], "relaxed_in": "r²SCAN", "starting_structure": "a guess, made by putting other elements into another crystal's structure, and relaxing or resizing it with learned potentials"}, "values": {"sites": {"Ac1": {"Vzz_1e21_V_per_m2": -33.8, "asymmetry": 0.47}, "Ac2": {"Vzz_1e21_V_per_m2": 23.4, "asymmetry": 0.4}, "Ac3": {"Vzz_1e21_V_per_m2": 49.6, "asymmetry": 0.46}, "B1": {"Vzz_1e21_V_per_m2": 2.46, "asymmetry": 0.23, "Vzz_axis": "at 90° to its shortest bond (to N)", "isotope": "11B", "quadrupole_coupling_size_MHz": 2.41, "highest_NQR_line_MHz": 1.22}, "B2": {"Vzz_1e21_V_per_m2": 2.66, "asymmetry": 0.36, "Vzz_axis": "at 89° to its shortest bond (to N)", "isotope": "11B", "quadrupole_coupling_size_MHz": 2.61, "highest_NQR_line_MHz": 1.33}, "B3": {"Vzz_1e21_V_per_m2": 2.68, "asymmetry": 0.37, "Vzz_axis": "at 89° to its shortest bond (to N)", "isotope": "11B", "quadrupole_coupling_size_MHz": 2.63, "highest_NQR_line_MHz": 1.34}, "N1": {"Vzz_1e21_V_per_m2": -2.82, "asymmetry": 0.89, "isotope": "14N", "quadrupole_coupling_size_MHz": 1.39, "highest_NQR_line_MHz": 1.36}, "N2": {"Vzz_1e21_V_per_m2": 3.18, "asymmetry": 0.5, "isotope": "14N", "quadrupole_coupling_size_MHz": 1.57, "highest_NQR_line_MHz": 1.38}, "N3": {"Vzz_1e21_V_per_m2": 3.06, "asymmetry": 0.65, "isotope": "14N", "quadrupole_coupling_size_MHz": 1.51, "highest_NQR_line_MHz": 1.38}, "N4": {"Vzz_1e21_V_per_m2": -3.6, "asymmetry": 0.24, "isotope": "14N", "quadrupole_coupling_size_MHz": 1.78, "highest_NQR_line_MHz": 1.44}, "N5": {"Vzz_1e21_V_per_m2": -2.95, "asymmetry": 0.29, "isotope": "14N", "quadrupole_coupling_size_MHz": 1.46, "highest_NQR_line_MHz": 1.2}, "N6": {"Vzz_1e21_V_per_m2": -3.05, "asymmetry": 0.19, "isotope": "14N", "quadrupole_coupling_size_MHz": 1.51, "highest_NQR_line_MHz": 1.2}}}, "ground_state": {"method": "r²SCAN", "program": "dft", "energy_above_hull_meV_per_atom": 0, "magnetic_order": "none"}, "notes_on_the_results": {"notes": ["By Löwdin's projections, B1's p orbital along the axis of Vzz holds 0.61 electrons, and the two across it 0.73 each on average; B2's p orbital along the axis of Vzz holds 0.58 electrons, and the two across it 0.73 each on average; B3's p orbital along the axis of Vzz holds 0.57 electrons, and the two across it 0.73 each on average. These counts move charge from anions to cations, so they compare only between sites with like neighbours, and to about 0.03 electron. In our tests an imbalance of under 0.2 electron followed the gradient poorly.", "We haven't compared a gradient at Ac1, Ac2 and Ac3 with measurement, so the known error doesn't cover it.", "Where the asymmetry is near 1, Vzz's sign and axis say little."]}, "run_times": {"this_property": ["r²SCAN single point with electric field gradients (24 atoms, 120 k-points): 22 s on 16 vCPUs (Intel Xeon).", "r²SCAN single point (24 atoms, 120 k-points): 36 s on 16 vCPUs (Intel Xeon).", "Together these used 15 vCPU-minutes."]}}